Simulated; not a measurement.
{"formula": "Ba3Mg2Ag4Zn2", "space_group": "P-3m1", "property": "relaxed structure and formation energy", "method": {"name": "r²SCAN", "program": "dft", "known_error": "On alloys and other crystals with few anions or none in our tests, it missed measured formation enthalpies by 0.05 eV per atom and volumes by 1.5% on average. Its competing phases and elements may have used any of our builds. Put on one zero, their energies agreed within 0.13 meV per atom in nine of ten, but about one magnetic run in fifty ended in another state."}, "notes": ["A learned potential took the relaxation's first steps, and DFT finished it. No distortion of lower symmetry was looked for, except any that an order of spins or orbitals brings, so the crystal may be unstable against one.", "The hull is built from a list of measured and predicted phases of these elements, in the same method. Most of those were relaxed by a learned potential and then loosely by DFT, which in a few left the potential's cell as it was.", "In our tests the cohesive energies of 22 transition metals missed by 0.4 eV per atom on average, and a compound carries its elements' errors in proportion.", "The states at the Fermi level are averaged over about 0.1 eV.", "A label such as Ba1 counts that element's sites, in the structure's order.", "The formation energy is relative to bcc Ba, hcp Mg, fcc Ag and hcp Zn.", "Our list of phases has no other structure of this formula, so none was compared."], "values": {"formation_energy_eV_per_atom": -0.159, "energy_above_hull_meV_per_atom": 88, "cohesive_energy_eV_per_atom": 2.34, "band_gap_eV": 0.0, "states_at_fermi_level_per_eV_per_atom": 0.61, "unenhanced_sommerfeld_coefficient_mJ_per_K2_per_mol_of_atoms": 1.45, "density_g_per_cm3": 5.26, "volume_Å3_per_atom": 29.33, "magnetic_order": "none", "dimensions_of_bonding": 3, "is_polar": false, "nearest_neighbours_Å": {"Ag–Zn": 2.71, "Mg–Ag": 2.75, "Ba–Ag": 3.44}, "neighbours": {"Ba1": "6 Ag at 3.54 Å and 6 Zn at 3.55 Å", "Ba2": "6 Ag (3 at 3.44 and 3 at 3.55 Å), 3 Zn at 3.55 Å and 3 Mg at 3.98 Å", "Mg": "4 Ag (1 at 2.75 and 3 at 2.82 Å), 3 Mg at 3.34 Å and 3 Ba at 3.98 Å", "Ag1": "3 Zn at 2.71 Å and 6 Ba (3 at 3.54 and 3 at 3.55 Å)", "Ag2": "4 Mg (1 at 2.75 and 3 at 2.82 Å) and 3 Ba at 3.44 Å", "Zn": "3 Ag at 2.71 Å and 6 Ba at 3.55 Å"}, "lowest_mixture_of_other_formulas": [{"formula": "BaMg4Ag2", "space_group": "P4_2/mnm", "share_of_atoms": 0.318, "formation_energy_eV_per_atom": -0.191, "structure_is_from": "Alexandria"}, {"formula": "BaAg2", "space_group": "P6/mmm", "share_of_atoms": 0.245, "formation_energy_eV_per_atom": -0.291, "structure_is_from": "the Materials Project"}, {"formula": "BaAg", "space_group": "Pnma", "share_of_atoms": 0.218, "formation_energy_eV_per_atom": -0.267, "structure_is_from": "the Materials Project"}, {"formula": "BaZn5", "space_group": "Cmcm", "share_of_atoms": 0.218, "formation_energy_eV_per_atom": -0.26, "structure_is_from": "the Materials Project"}], "energy_above_that_mixture_meV_per_atom": 88}, "structure": {"cell": {"a": 4.686, "c": 16.965}, "sites": [["Ba", "1a", 0, 0, 0], ["Ba", "2c", 0, 0, 0.2704], ["Mg", "2d", "1/3", "2/3", 0.4424], ["Ag", "2d", "1/3", "2/3", 0.1347], ["Ag", "2d", "1/3", "2/3", 0.6045], ["Zn", "2d", "1/3", "2/3", 0.8647]], "relaxed_in": "r²SCAN", "before_relaxation": {"source": "a calculated one from the Alexandria database", "space_group": "P-3m1", "cell": {"a": 4.726, "c": 17.117}, "sites": [["Ba", "1a", 0, 0, 0], ["Ba", "2c", 0, 0, 0.2709], ["Mg", "2d", "1/3", "2/3", 0.4415], ["Ag", "2d", "1/3", "2/3", 0.1354], ["Ag", "2d", "1/3", "2/3", 0.6041], ["Zn", "2d", "1/3", "2/3", 0.8636]]}}, "notes_on_the_results": {"notes": ["The BaAg₂ in the mixture lies 7 meV per atom below a measured form, which is in space group Imma (COD 2009180).", "No lower state came from starting with parallel spins."]}, "run_times": {"relaxation_and_ground_state": ["The learned potential PET-MAD, first guess at the structure, which DFT may not use (11 atoms): 11 s on 4 vCPUs (Intel Xeon).", "r²SCAN single point, 5 runs (11 atoms): from 13 s (144 k-points, light settings) to 29 s (324 k-points) on 4 vCPUs (AMD EPYC), summing to 92 s.", "r²SCAN relaxation (11 atoms, 144 k-points, 4 steps): 8 s on 16 vCPUs (AMD EPYC).", "r²SCAN single point with band energies (11 atoms, 225 k-points, bands at 95 k-points): 13 s on 16 vCPUs (AMD EPYC).", "Together these used 12 vCPU-minutes."]}}